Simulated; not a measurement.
{"formula": "K2GeSeS2", "space_group": "C2/m", "property": "band gap", "method": {"name": "HSE06, without phonons or spin–orbit coupling, but for the values that name the coupling", "program": "dft", "known_error": "In our tests on 150 semiconductors to which it gave 1 to 4 eV, HSE06 missed the measured gap by 0.3 eV on average, and was up to about 1 eV too narrow in ionic ones."}, "notes": ["HSE06's band edges were sought on its k-mesh, at points where the ground state's bands lie at or near their edges, and where its own levels pointed to a narrower gap. So a place that symmetry doesn't fix is usually taken from those bands, and is only rough.", "Coordinates of k are in the reciprocal axes of the conventional cell."], "structure": {"cell": {"a": 13.159, "b": 6.72, "c": 9.49, "beta": 125.55}, "sites": [["K", "4i", 0.0801, 0, 0.3676], ["K", "4i", 0.298, 0, 0.1704], ["Ge", "4i", 0.3779, 0, 0.8128], ["Se", "4i", 0.3887, 0, 0.5801], ["S", "4g", 0, 0.2489, 0], ["S", "4i", 0.1987, 0, 0.7729]], "relaxed_in": "r²SCAN+rVV10", "starting_structure": "a calculated one from the Open Quantum Materials Database"}, "values": {"band_gap_eV": 2.82, "gap_type": "indirect", "valence_top_at": "zone-boundary point k = (1, 0, 0)", "conduction_bottom_at": "zone-boundary point k = (1, 0, −0.5)", "least_direct_gap_eV": 3.05, "least_direct_gap_at": "near k = (0.91, 0, −0.55)", "band_gap_with_spin_orbit_eV": 2.8}, "ground_state": {"method": "r²SCAN+rVV10", "program": "dft", "energy_above_hull_meV_per_atom": 0, "band_gap_eV": 2.13, "magnetic_order": "none"}, "notes_on_the_results": {"notes": ["The gap with spin–orbit coupling is HSE06's, less the 0.02 eV that the coupling takes from the gap in r²SCAN on this structure."]}, "run_times": {"this_property": ["HSE06 single point with band energies (12 atoms, 36 k-points, bands at 4 k-points): 29 s on 16 vCPUs (Intel Xeon).", "r²SCAN single point, 2 runs (12 atoms): 5 s (36 k-points) and 10 s (120 k-points) on 4 vCPUs (AMD EPYC).", "r²SCAN single point with band energies (12 atoms, 36 k-points, bands at 69 k-points): 8 s on 16 vCPUs (Intel Xeon).", "r²SCAN single point with band energies, 2 runs (12 atoms, 36 k-points, bands at 10 k-points): 8 to 13 s each on 4 vCPUs (Intel Xeon).", "r²SCAN+SOC single point with band energies (12 atoms, 36 k-points, with a search for the band edges over many further k-points): 22 s on 16 vCPUs (Intel Xeon).", "Together these used 18 vCPU-minutes.", "Of these, the runs added for a study of the band edges with spin–orbit coupling (methods run: r²SCAN, r²SCAN+SOC) used 10 vCPU-minutes.", "A calculation may also rest on runs that weren't added for it."]}}